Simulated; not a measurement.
{"formula": "SrCu2Bi2", "space_group": "P2_1/m", "property": "plasma frequency and Fermi velocity", "method": {"name": "r²SCAN+rVV10", "program": "The DFT code and BoltzTraP2 26.3.1", "known_error": "In our tests on 28 metals, its plasma frequencies missed the measured ones by 13% in the median and were mostly too high, most of all in the magnets Fe and FeSn, at 1.7 and 2.6 times the measured."}, "notes": ["BoltzTraP2 interpolated the bands from 1725 irreducible k-points. The sums over the Fermi surface are at 300 K, without spin–orbit coupling. The plasma frequency is Drude's, unscreened. All electrons are taken to have one mean free path λ, which isn't calculated. Correlations that make electrons heavier are left out."], "values": {"plasma_frequency_eV": 4.3, "rms_fermi_velocity_1e5_m_per_s": 7.52, "resistivity_times_mean_free_path_1e-16_ohm_m2": 22.2, "lowest_plasma_frequency_eV": 2.35, "highest_plasma_frequency_eV": 4.99, "resistivity_times_mean_free_path_along_best_axis_1e-16_ohm_m2": 16.2, "resistivity_times_mean_free_path_along_worst_axis_1e-16_ohm_m2": 55.0}, "structure": {"cell": {"a": 4.762, "b": 4.584, "c": 11.006, "beta": 91.22}, "sites": [["Sr", "2e", 0.2236, 0.25, 0.2383], ["Cu", "2e", 0.2513, 0.25, 0.637], ["Cu", "2e", 0.8308, 0.25, 0.9992], ["Bi", "2e", 0.3084, 0.25, 0.8751], ["Bi", "2e", 0.7479, 0.25, 0.5019]], "relaxed_in": "r²SCAN+rVV10", "starting_structure": "a calculated one from the Alexandria database"}, "ground_state": {"method": "r²SCAN+rVV10", "program": "dft", "energy_above_hull_meV_per_atom": 107, "magnetic_order": "none"}, "notes_on_the_results": {"notes": ["The plasma frequency is 4.99 eV along a, 4.99 along b and 2.35 normal to the ab plane, with a root mean square of 4.30. On their own k-mesh, these sums have 0.30 states per eV and atom at the Fermi level.", "The resistivity times λ is 16.2 × 10⁻¹⁶ Ω m² along b, 18.2 at 2° from a and 55.0 at 2° from the normal to the ab plane, with a harmonic mean of 22.2."]}, "run_times": {"this_property": ["r²SCAN+rVV10 single point with band energies, 8 runs (10 atoms, 196 k-points): from 10 s (bands at 88 k-points) to 68 s (bands at 862 k-points) on 16 vCPUs, summing to 4.3 min.", "BoltzTraP2, band interpolation and Boltzmann transport, 4 runs (10 atoms, 6 bands): from 5 s (88 irreducible k-points) to 17 s (1,725 irreducible k-points) on 4 vCPUs (Intel Xeon), summing to 37 s.", "Together these used 71 vCPU-minutes."]}}